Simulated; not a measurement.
{"series": "Bi adatoms on faces of Ta", "what_changes": "the face", "about": "These values are gathered from the members' own records, and the series may have further members that aren't given here. A pair of members is compared in the methods that have both. The methods disagree on it if two put it in opposite orders, each by more than any stated margin, and it's otherwise too close to tell if one is within that margin. Signs are counted likewise. A percentage is null where the mean size is within the margin. Agreement between methods doesn't show that they're right.", "quantities": [{"quantity": "barrier for hopping, in the easiest direction, in eV", "methods_and_checks": ["Plane-wave PAW in the DFT code. Sites and paths were searched on a learned potential that was corrected to each member's first method, and were converged in every semilocal one, while any hybrid's values are single points. A barrier for hopping is the highest saddle on the lowest route that was found from the adatom's lowest site to a copy of it, less that site's energy. On flat faces, mostly of metals, r²SCAN+rVV10's barriers have a median error of 26% against 87 measurements, which misses our mark of 20%."], "members": [{"member": "Ta(100)", "r²SCAN+rVV10": 1.766, "PBEsol": 1.725, "RPBE": 1.483}, {"member": "Ta(110)", "r²SCAN+rVV10": 0.369, "PBEsol": 0.376, "RPBE": 0.342}], "agreement": {"margin": 0.02, "all methods": {"on_each_member's_sign": {"agree": 2, "disagree": 0}, "on_each_pair's_order": {"agree": 1, "disagree": 0}}, "PBEsol against r²SCAN+rVV10": {"on_each_member's_sign": {"agree": 2, "disagree": 0}, "on_each_pair's_order": {"agree": 1, "disagree": 0}, "mean_difference": -0.017, "mean_absolute_difference_as_percent_of_the_mean_size": 2.2, "mean_absolute_difference_in_changes_between_members_as_percent_of_their_mean_size": 3.4}, "RPBE against r²SCAN+rVV10": {"on_each_member's_sign": {"agree": 2, "disagree": 0}, "on_each_pair's_order": {"agree": 1, "disagree": 0}, "mean_difference": -0.155, "mean_absolute_difference_as_percent_of_the_mean_size": 14.5, "mean_absolute_difference_in_changes_between_members_as_percent_of_their_mean_size": 18.3}}}, {"quantity": "adsorption energy, in eV", "methods_and_checks": ["Plane-wave PAW in the DFT code. Sites and paths were searched on a learned potential that was corrected to each member's first method, and were converged in every semilocal one, while any hybrid's values are single points. An adsorption energy is from the clean slab and the free atom, and is negative where the atom binds. Against 26 measured adsorption energies of metal atoms, nearly all on metals, r²SCAN+rVV10's median error is 26% (0.53 eV; always guessing the measured median gives 15%), and it binds too strongly in 21. That misses our mark of 10%."], "members": [{"member": "Ta(100)", "r²SCAN+rVV10": -5.061, "PBEsol": -5.2, "RPBE": -4.262}, {"member": "Ta(110)", "r²SCAN+rVV10": -4.31, "PBEsol": -4.495, "RPBE": -3.671}], "agreement": {"margin": 0.02, "all methods": {"on_each_member's_sign": {"agree": 2, "disagree": 0}, "on_each_pair's_order": {"agree": 1, "disagree": 0}}, "PBEsol against r²SCAN+rVV10": {"on_each_member's_sign": {"agree": 2, "disagree": 0}, "on_each_pair's_order": {"agree": 1, "disagree": 0}, "mean_difference": -0.162, "mean_absolute_difference_as_percent_of_the_mean_size": 3.5, "mean_absolute_difference_in_changes_between_members_as_percent_of_their_mean_size": 6.1}, "RPBE against r²SCAN+rVV10": {"on_each_member's_sign": {"agree": 2, "disagree": 0}, "on_each_pair's_order": {"agree": 1, "disagree": 0}, "mean_difference": 0.719, "mean_absolute_difference_as_percent_of_the_mean_size": 15.3, "mean_absolute_difference_in_changes_between_members_as_percent_of_their_mean_size": 21.3}}}]}